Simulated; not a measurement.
{"formula": "BaO", "space_group": "Fm-3m", "property": "the elastic constants, and the bulk, shear and Young's moduli", "method": {"name": "small strains, starting from the crystal as relaxed in vdW-DF2", "program": "VASP 6.6.1", "run_in": "vdW-DF2", "as_run": ["VASP strained the relaxed crystal, in vdW-DF2."], "in_general": "The cell is strained slightly along each independent direction, its atoms are relaxed, and the elastic constants are read from the stresses, in the ground state's own method and magnetic order. The moduli are Hill's means for a dense polycrystal at 0 K. They say how a perfect crystal gives at first, and nothing of when it yields or breaks. Our DFT code, VASP or ABINIT gives the forces and stresses, and our own scripts fit the constants to them. Outside our DFT code they also relax the atoms, and they correct VASP's stress for its cutoff."}, "notes": ["VASP strained the relaxed crystal, in vdW-DF2."], "structure": {"cell": {"a": 5.668}, "sites": [["Ba", "4a", 0, 0, 0], ["O", "4b", 0.5, 0.5, 0.5]], "relaxed_in": "vdW-DF2", "starting_structure": "a measured one from the Crystallography Open Database"}, "values": {"bulk_modulus_in_GPa": 67, "shear_modulus_in_GPa": 36, "Young's_modulus_in_GPa": 92}, "notes_on_the_results": {"notes": ["Elastic constants in GPa (atoms relaxed under strains of about 1%): C₁₁ = 115, C₁₂ = 42.4, C₄₄ = 36.0.", "A polycrystal, by Hill's mean: bulk modulus 66.6 GPa, shear modulus 36.1 GPa, Young's modulus 91.7 GPa, Poisson's ratio 0.27."]}, "run_times": {"this_calculation": ["The learned potential PET-OMat, finite-difference Hessian to precondition DFT's relaxation, 2 runs (2 atoms): 1 s each on 4 vCPUs (AMD EPYC).", "VASP, vdW-DF2 relaxation in a fixed cell for the elastic constants, 2 runs (2 atoms, 7×7×7 k-mesh, 1 step): 17 to 39 s each on 16 vCPUs (AMD EPYC).", "Together these used 15 vCPU-minutes."]}}